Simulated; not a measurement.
{"formula": "In2O3", "space_group": "Ia-3", "property": "point defect", "of": {"defect": "F on O's site"}, "method": {"name": "r²SCAN supercell at one k-point, searched from several starting structures in PBEsol, corrected for its size, and set against HSE06's band edges, with the energies of the states that are stable or nearly so from a larger supercell of 160 atoms", "program": "VASP 6.6.1, with our DFT code for the band edges and the permittivity, and pydefect 0.10.1 for the correction", "known_error": "Twenty donors' levels were 0.15 eV from measured ones on average, but the seven deeper than 0.1 eV were 0.4 off and the worst 1.4; formation energies were 0.5 eV off for Schottky and Frenkel pairs, nearly all in halides, and a like calculation of neutral oxygen vacancies was 0.8 eV off; those tests had no larger supercell."}, "notes": ["Charges from +1 to −1 were calculated, in a supercell of 80 atoms whose images lie 10.2 Å apart. There, at one mean-value k-point, away from Γ, VASP relaxed twelve defect structures with PBEsol, and then, with r²SCAN, the best at each charge that the defect held. A relaxation stops, often at its first step in the second functional, once it is predicted to gain under 4 meV more in the first or 8 meV in the second, and that gain is counted. One that runs out of steps may have up to 50 meV left. The size correction (after Kumagai and Oba) uses a static permittivity of 10.5.", "F₂ and O₂ are taken as no richer than at 1000 K and 1 bar, and all else is at 0 K.", "A DX centre isn't ruled out, since the search has missed that deep state of charge −1 in other such donors. Only the nearest neighbours are listed, so longer bonds may be left out. HSE06 often makes so wide a gap too narrow, by a few tenths of an eV or, in the widest, by over 2 eV, so levels may lie further from one edge or both than is given, and one just inside the true gap may be missed. The edges' error also passes into the formation energies of charged states, and of those with a shallow or localised carrier.", "The remaining notes are on the crystal's structure and ground state.", "The gap of an oxide of Zn, Cd, In or tetravalent Sn in r²SCAN is often half the real one."], "caution": "Some of these results are doubtful; see the notes after them.", "values": {"host_band_gap_eV": 2.6, "stable_charges": [1, 0], "transition_levels": [{"charges": "+1/0", "above_valence_band_eV": 2.57, "below_conduction_band_eV": 0.03, "kind": "shallow donor"}], "formation_energy_with_fermi_level_at_valence_band_top_eV": {"+1": -2.84, "0": -0.27}, "formation_energy_with_fermi_level_in_mid_gap_eV": -1.54, "growth_for_these_energies": {"favours_the_defect": "most", "chemical_potentials_from_elements_at_0_K_eV": {"F": -3.82, "O": -3.07}, "in_equilibrium_with": ["solid InO from Alexandria", "solid InOF from the Materials Project"]}}, "structure": {"cell": {"a": 10.158}, "sites": [["In", "8a", 0, 0, 0], ["In", "24d", 0.2839, 0, 0.25], ["O", "48e", 0.0954, 0.1402, 0.6321]], "relaxed_in": "r²SCAN", "starting_structure": "a measured one from the Crystallography Open Database"}, "ground_state": {"method": "r²SCAN", "program": "our DFT code", "energy_above_hull_meV_per_atom": 0, "magnetic_order": "none"}, "notes_on_the_results": {"notes": ["Its formation energy is below zero at every Fermi level, so either the crystal takes up this defect in bulk, or a competing phase that would limit it isn't listed.", "Aligned by the mean electrostatic potential, HSE06's valence-band top lies 0.72 eV below r²SCAN's, and its conduction-band bottom 0.21 eV above r²SCAN's, whose gap is 1.66 eV with the supercell's settings. Unless it is said below, a deep level stays put while those edges move, so its depth changes by that edge's shift.", "With r²SCAN, VASP also relaxed the states that are stable or nearly so in a larger supercell, of 160 atoms whose images lie 14.4 Å apart, and corrected them likewise. That changed their energies by 0.00 eV at +1. The results include those changes, while the structures and any other state's energy are the first cell's. Counting from the valence-band top, the first cell alone gave (+1/0) shallow, about 0.026 eV from the conduction-band bottom by a hydrogen-like model.", "The level (+1/0) is shallow: no deeper state of its electron was found by a search that began in PBEsol, and a hydrogen-like model with a calculated band mass of 0.21 free-electron masses binds it by roughly 0.026 eV.", "At a charge of +1, it has 4 In at 2.24 to 2.41 Å, where O had 4 In at 2.14 to 2.23 Å."]}, "run_times": {"this_property": ["Our DFT code, r²SCAN single point (40 atoms, 3×3×3 k-mesh): 7 s on 4 vCPUs (AMD EPYC).", "Our DFT code, HSE06 single point with band energies (40 atoms, 3×3×3 k-mesh, bands at 4 k-points): 1.7 min on 32 vCPUs (AMD EPYC).", "Our DFT code, r²SCAN single point with band energies (40 atoms, 32 k-points, bands at 4 k-points): 18 s on 4 vCPUs (AMD EPYC).", "Our DFT code, r²SCAN DFPT Γ-point phonons, permittivity and Born charges with their ground state (40 atoms, 3×3×3 k-mesh, 3×3×3 k-mesh for the density and further k-points of its own for the field's response): 2.6 min on 16 vCPUs (AMD EPYC).", "pydefect, finite-size charge corrections, 12 runs: 1 to 2 s each on 4 vCPUs, summing to 23 s.", "Its runs, timed or not, include those on the perfect crystal, and any on an element, but not those behind its hull of competing phases."]}}